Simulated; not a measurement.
{"formula": "Ba3Fe2ScO8", "space_group": "P2/c", "property": "Bader charges", "method": {"name": "r²SCAN+U (U = 2.5 eV on Fe), with Bader's analysis of the density", "program": "our DFT code", "known_error": "In our tests on over 100 crystals, our DFT code's and VASP's mean charges of an element differed by 0.01 e in the median, and by about 0.3 e at most, in perchlorates, where our DFT code's match a calculation with all the electrons."}, "notes": ["Sites are numbered by element in the order of the structure's list, and are given only where an element's atoms differ by 0.05 e or more.", "A Bader charge is not an oxidation state: in a salt it's usually smaller, and in an alloy it also counts how the atoms share the space.", "Our own script averages the atoms' charges, and gives any maximum of the density on a bond between two like atoms of a non-metal or metalloid to those atoms.", "Electrons between the atoms, as in an electride, count as an atom's unless the density has a maximum there.", "The remaining notes are on the crystal's structure and ground state.", "r²SCAN+U can choose the wrong magnetic order, or give one to a crystal that really has none."], "caution": "The crystal's structure or ground state is in some doubt; see the notes after the results.", "structure": {"cell": {"a": 7.449, "b": 5.843, "c": 10.078, "beta": 90.66}, "sites": [["Ba", "2e", 0, 0.1933, 0.25], ["Ba", "4g", 0.3448, 0.2525, 0.583], ["Fe", "4g", 0.2222, 0.254, 0.9162], ["Sc", "2f", 0.5, 0.2475, 0.25], ["O", "4g", 0.0133, 0.2044, 0.5867], ["O", "4g", 0.3209, 0.2566, 0.0869], ["O", "4g", 0.3312, 0.4976, 0.3367], ["O", "4g", 0.3341, 0.0031, 0.8334]], "relaxed_in": "r²SCAN+U (U = 2.5 eV on Fe)", "starting_structure": "a calculated one from the Alexandria database"}, "values": {"mean_charges_e": {"Ba": 1.59, "Fe": 1.76, "Sc": 2.09, "O": -1.29}, "charges_of_unlike_sites_e": {"Ba1": 1.63, "Ba2": 1.56, "O1": -1.21, "O2": -1.32, "O3": -1.31, "O4": -1.34}, "mean_basin_volumes_Å3": {"Ba": 23.6, "Fe": 9.4, "Sc": 8.3, "O": 15.2}}, "ground_state": {"method": "r²SCAN+U", "program": "our DFT code", "energy_above_hull_meV_per_atom": 59, "magnetic_order": "ferromagnetic", "kind_of_order_is_decided_in_this_method": false}, "notes_on_the_results": {"notes": ["The remaining notes are on the crystal's structure and ground state.", "The crystal's relaxation began in space group P-3m1 with 14 atoms in the primitive cell, and didn't keep that symmetry.", "The magnetic order is undecided, since an order that lay near or below parallel spins in rougher runs has no final run on this structure.", "The ground state's Fermi level lies about 0.2 eV below a gap of about 2.2 eV, with 2 holes between them for every 28 atoms.", "The crystal comes out as a metal with its U, which suits insulators: a U favours moments, and an order of charges or orbitals that would open a gap can be missed."]}, "run_times": {"this_property": ["Our DFT code, r²SCAN+U single point with Bader charges (56 atoms, 144 k-points, spin-polarised): 7.0 min on 32 vCPUs (Intel Xeon)."]}}